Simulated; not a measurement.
{"formula": "La3Ag2N", "space_group": "Cmmm", "property": "Bader charges", "method": {"name": "r²SCAN, with Bader's analysis of the density", "program": "our DFT code", "known_error": "In our tests on over 100 crystals, our DFT code's and VASP's mean charges of an element differed by 0.01 e in the median, and by about 0.3 e at most, in perchlorates, where our DFT code's match a calculation with all the electrons."}, "notes": ["Sites are numbered by element in the order of the structure's list, and are given only where an element's atoms differ by 0.05 e or more.", "A Bader charge is not an oxidation state: in a salt it's usually smaller, and in an alloy it also counts how the atoms share the space.", "Our own script averages the atoms' charges, and gives any maximum of the density on a bond between two like atoms of a non-metal or metalloid to those atoms.", "Electrons between the atoms, as in an electride, count as an atom's unless the density has a maximum there."], "values": {"mean_charges_e": {"La": 1.24, "Ag": -0.95, "N": -1.82}, "charges_of_unlike_sites_e": {"La1": 0.87, "La2": 1.43}, "mean_basin_volumes_Å3": {"La": 24.9, "Ag": 27.9, "N": 15.8}}, "structure": {"cell": {"a": 5.167, "b": 14.872, "c": 3.813}, "sites": [["La", "2a", 0, 0, 0], ["La", "4j", 0, 0.3789, 0.5], ["Ag", "4i", 0, 0.2063, 0], ["N", "2b", 0.5, 0, 0]], "relaxed_in": "r²SCAN", "starting_structure": "a calculated one from the Alexandria database"}, "ground_state": {"method": "r²SCAN", "program": "our DFT code", "energy_above_hull_meV_per_atom": 18, "magnetic_order": "none"}, "run_times": {"this_property": ["Our DFT code, r²SCAN single point with Bader charges (6 atoms, 660 k-points): 32 s on 4 vCPUs (AMD EPYC)."]}}